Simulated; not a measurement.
{"formula": "BaAgAs", "space_group": "P6_3/mmc", "property": "band gap under pressure", "method": {"name": "r²SCAN+rVV10, from cells of slightly less and more volume with the shape and atoms relaxed, at 0 K", "program": "dft", "known_error": "In our tests of r²SCAN on nine mostly stiff crystals without moments, the gap's dE/d ln V was on average 1.0 eV from the measured one and its dE/dP 7 meV per GPa, though a soft crystal's error per GPa can be many times that."}, "caution": "The crystal's structure or ground state is in some doubt; see the notes after the results.", "values": {"gap_slope_with_pressure_meV_per_GPa": 70.8, "gap_slope_with_log_volume_eV": -3.65, "least_direct_gap_slope_with_log_volume_eV": -3.65, "hydrostatic_bulk_modulus_GPa": 51.6}, "structure": {"cell": {"a": 4.607, "c": 8.91}, "sites": [["Ba", "2a", 0, 0, 0], ["Ag", "2c", "1/3", "2/3", 0.25], ["As", "2d", "1/3", "2/3", 0.75]], "relaxed_in": "r²SCAN+rVV10", "starting_structure": "a measured one from the Crystallography Open Database"}, "ground_state": {"method": "r²SCAN+rVV10", "program": "dft", "energy_above_hull_meV_per_atom": 0, "band_gap_eV": 0.39, "magnetic_order": "none"}, "notes_on_the_results": {"notes": ["With 1% less and more volume (steps of 0.01 in ln V), and the shape and atoms relaxed, the pressure changes by +0.53 and −0.50 GPa, which is a bulk modulus of 51.6 GPa. Each 1% of volume changes a by 0.24% and c by 0.52%.", "The r²SCAN+rVV10 gap changes by +37 meV when squeezed and by −36 meV when stretched, so dE/d ln V is −3.65 eV and dE/dP is 70.8 meV per GPa.", "The gap stays direct, so the least direct gap has nearly the same slope.", "The remaining notes are on the crystal's structure and ground state.", "In r²SCAN+rVV10, a gap as narrow as this crystal's is often half the real one, or less."]}, "run_times": {"this_property": ["r²SCAN+rVV10 relaxation in a fixed cell, 5 runs (6 atoms, 320 k-points, 1 step): 11 to 13 s each on 4 vCPUs, summing to 60 s.", "r²SCAN+rVV10 single point with band energies, 3 runs (6 atoms, 196 k-points, bands at 39 k-points): 11 to 16 s each on 4 vCPUs, summing to 42 s.", "Together these used 6.8 vCPU-minutes."]}}